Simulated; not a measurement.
{"formula": "Ba2WO3F4", "space_group": "Cc", "property": "second-order optical susceptibility", "method": {"name": "r²SCAN perturbation theory to third order, for the electrons at low frequency with the ions held", "program": "The DFT code, with our own scripts for the figures over directions", "known_error": "In our tests on 17 crystals with gaps over 1.5 eV in r²SCAN, a main entry was typically 15% from the one measured with infrared light and at worst 3 times it, in NaNO₂, and small entries were far rougher."}, "notes": ["The response has local fields but no excitons, and keeps r²SCAN's own gap, which is about 4.3 eV on its k-mesh, though a mesh can miss the band edges.", "d is half of χ⁽²⁾, in Voigt's notation with x along a, y along b and z normal to both. Symmetry, and Kleinman's at low frequency, gives the entries that aren't listed, and all change sign in the inverted crystal.", "A powder's d is Kurtz and Perry's root mean square over orientations, which ignores phase matching. The largest d is a size, without its sign.", "Miller's ratio is the powder's d over the cube of the mean linear susceptibility.", "The values leave out spin–orbit coupling.", "The remaining notes are on the crystal's structure and ground state.", "In a wide-gap oxide of Ti, V, Nb, Ta, Mo or W, the gap in r²SCAN is typically 0 to 15% below the measured edge of absorption, by our tests.", "With spin–orbit coupling a gap in r²SCAN is usually too narrow, so it needn't be nearer the real one than the gap without."], "structure": {"cell": {"a": 11.481, "b": 9.438, "c": 7.186, "beta": 126.06}, "sites": [["Ba", "4a", 0, 0.1181, 0], ["Ba", "4a", 0.2076, 0.3246, 0.6716], ["W", "4a", 0.3827, 0.031, 0.5483], ["O", "4a", 0.0583, 0.4077, 0.1783], ["O", "4a", 0.2833, 0.1835, 0.3929], ["O", "4a", 0.3674, 0.0607, 0.7919], ["F", "4a", 0.0022, 0.1507, 0.3785], ["F", "4a", 0.1886, 0.0834, 0.893], ["F", "4a", 0.32, 0.4628, 0.0567], ["F", "4a", 0.4619, 0.1664, 0.1905]], "relaxed_in": "r²SCAN", "starting_structure": "a calculated one from the Materials Project"}, "values": {"powder_d_pm_per_V": 1.27, "largest_d_with_pump_and_harmonic_polarised_alike_pm_per_V": 2.15, "light_polarised_for_that_d": "at θ = 26° from z and φ = 114° from x", "d_pm_per_V": {"d33": -1.94, "d32": -1.15, "d13": 0.63, "d11": -0.53, "d31": 0.44, "d12": 0.23}, "refractive_indices_for_light_polarised": {"along b": 1.68, "at θ = 53° from z and φ = 0° from x": 1.694, "along c": 1.815}, "miller_ratio_pm_per_V": 0.161}, "ground_state": {"method": "r²SCAN", "program": "dft", "energy_above_hull_meV_per_atom": 0, "magnetic_order": "none"}, "run_times": {"this_property": ["r²SCAN DFPT Raman tensors and χ⁽²⁾ with their ground state (20 atoms, 3×3×3 k-mesh, further k-points of its own for the field's response): 3.1 min on 16 vCPUs (AMD EPYC)."]}}